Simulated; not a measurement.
{"formula": "PbGd2F8", "space_group": "C2/m", "property": "altermagnetism and spin splitting", "method": {"name": "r²SCAN", "program": "dft", "known_error": "Its classing of a given order agreed with a second analysis for all 137 antiferromagnets in our tests, so it is as sure as the calculated order and structure."}, "notes": ["These values belong to the calculated collinear order, which may well not be the real one, and another order would have others.", "The values leave out spin–orbit coupling.", "The remaining notes are on the crystal's structure and ground state.", "Without spin–orbit coupling, the gap in r²SCAN of a halide of Tl or Pb is typically about 10% too narrow.", "With spin–orbit coupling a gap in r²SCAN is usually too narrow, so it needn't be nearer the real one than the gap without.", "r²SCAN can choose the wrong magnetic order, or give one to a crystal that really has none."], "caution": "The crystal's structure or ground state is in some doubt; see the notes after the results.", "structure": {"cell": {"a": 7.014, "b": 10.435, "c": 4.283, "beta": 102.13}, "sites": [["Pb", "2a", 0, 0, 0], ["Gd", "4h", 0, 0.3215, 0.5], ["F", "4g", 0, 0.246, 0], ["F", "4i", 0.3782, 0, 0.2049], ["F", "8j", 0.1893, 0.1357, 0.5733]], "relaxed_in": "r²SCAN", "starting_structure": "a calculated one, made by putting other elements into a structure from the Materials Project or the Crystallography Open Database and relaxing it with the learned potential PET-OMat"}, "values": {"is_altermagnet": false, "largest_spin_moment_within_a_sphere_μB": 6.87}, "ground_state": {"method": "r²SCAN", "program": "dft", "energy_above_hull_meV_per_atom": 27, "magnetic_order": "antiferromagnetic", "kind_of_order_is_decided_in_this_method": false}, "notes_on_the_results": {"notes": ["In the calculated order, spins are opposed in all of the Gd–Gd pairs at 3.72 Å and in all at 3.81 Å. The real crystal's pattern can be another.", "It isn't an altermagnet, since an inversion takes one spin's atoms to the other's, which makes the two spins' bands the same at every k-point. None of the orders that were searched is one.", "The remaining notes are on the crystal's structure and ground state.", "The magnetic order is undecided, since the lowest states are too close to rank with confidence.", "The gap depends on the order: in r²SCAN and on the same k-points, another state, with a net moment of 14.0 μB per formula unit, has a gap that is 0.11 eV narrower."]}}